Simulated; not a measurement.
{"material": "amorphous SiO₂/largely crystalline HfO₂ with an oxide layer of 75% Dy and 25% Gd", "family": "dipole layers between amorphous silica and largely crystalline hafnia", "design": {"dopant": "Gd", "codopant": "Dy", "share": 75}, "added_cations_1e14_per_cm2": {"Dy": 5.44, "Gd": 1.81}, "method": "Learned potentials made this structure. NEP89 quenched the two films, and PET-MAD relaxed them, and then, with every mass set to 25 u, melted the middle of the stack at 5000 K, held it at 3200 K for 4.5 ps, cooled it to 1400 K in 9 ps and then to 100 K, and relaxed it. r²SCAN in VASP at 420 eV (PAW, Γ point, dipole correction) then relaxed it for up to 12 steps, towards 0.12 eV/Å. Atoms tagged 0 stayed where the potentials put them, and those tagged 2 moved as one body. A threshold shift is the vacuum step of a blank, which is the same stack with a layer of HfO₂, less this stack's. The learned potential is poor for open 4f shells, so it melted Y in place of Dy, and only the DFT relaxation tells the two apart. There Dy is trivalent, with its 4f electrons held in the core, so their levels are left out of the gap. The learned potential is poor for open 4f shells, so it melted Y in place of Gd, and only the DFT relaxation tells the two apart. There Gd is trivalent, with its 4f electrons held in the core, so their levels are left out of the gap. Our DFT code has no PAW file of Eu, Gd or Yb with 4f in the core, so VASP calculated these cells. The undoped ones are our DFT code's.", "check_against_measurements": "This method missed its check: for six elements, differences between mean shifts were 0.32 V off, where 0.25 was allowed and predicting no change gives 0.44. That supports a large change's direction, and not its size. The other quantities are unchecked. Measured with Dy alone, in other stacks: about −0.25 V from a 1 nm cap, of which an unknown share reached the interface (Van Elshocht et al., Journal of Vacuum Science and Technology B 27, 209, 2009). Measured with Gd alone, in other stacks: about −0.35 V from a cap of unknown dose, though +0.11 V without the gate's silicon overlayer (Caraveo-Frescas et al., Applied Physics Letters, 2012).", "limits": "There is no silicon channel, gate metal or fixed charge, and the layer was put at the interface by hand. The potentials have no explicit long-range electrostatics. PET-MAD's energies favour large dipoles more than r²SCAN's do, so it probably exaggerates differences between layers. The slab's free faces can set its gap. The melt's height is fixed by an assumed volume for each oxide, which the added thickness mostly repeats.", "note": "This is one small glass. Its step scatters from glass to glass by 0.6 to 1.2 V, depending on the layer, so only the mean of many is a prediction. A state's shares are of its weight inside VASP's PAW spheres, and another division would give other shares.", "caution": "Some of these results are doubtful; see the notes after them.", "zero_of_the_shifts": "The blank only adds HfO₂ to HfO₂, which should shift nothing, yet its vacuum step lies 0.26 ± 0.05 V from that of the stack with no layer, for an unknown cause. So the zero of these shifts is unsure by about that much, and those from the blank were mostly more negative than the measured ones.", "threshold_shift_of_all_cells_V": {"mean": -0.451, "standard_error": 0.075, "cells": 128, "mean_from_the_stack_with_no_layer": -0.186}, "r2SCAN": {"vacuum_step_hafnia_less_silica_eV": -1.259, "slab_gap_eV": 4.012, "highest_filled_state_shares": {"O": 0.9, "Si": 0.0, "Hf": 0.05, "Dy": 0.05, "Gd": 0.0}, "lowest_empty_state_shares": {"O": 0.13, "Si": 0.0, "Hf": 0.86, "Dy": 0.0, "Gd": 0.0}, "threshold_shift_V": -0.333, "largest_force_left_eV_per_angstrom": 0.096, "dopants": {"Dy": {"effective_coordination_number": 5.13, "oxygen_bond_angstrom": 2.238, "share_of_its_oxygens_on_Si": 0.35, "share_of_its_oxygens_on_Hf": 0.69}, "Gd": {"effective_coordination_number": 5.58, "oxygen_bond_angstrom": 2.288, "share_of_its_oxygens_on_Si": 0.58, "share_of_its_oxygens_on_Hf": 0.42}}, "Si_O_Si_bridges": 42, "oxygens_on_one_Si": 12, "O_O_bonds": 0}, "structure_from_the_learned_potentials": {"cell_angstrom": [10.5, 10.5, 29.0], "elements": "O O O Si O Si O Si O O O Si Si O Si O Si O O Si O O O Si Si O O O Si Si O Si O Si O Si O Si O Si O O Si O Si O O O O Si O O O O O O O O O O Si O Si O Si O O O O O Si O O O O O Hf O Hf Hf Hf Hf O O O O Hf O O Hf O O Hf O O Hf O O Hf O O O Hf O O O O Hf O Hf Hf O O O Hf O Hf O Hf O Hf O O Hf O O O O O O O O O O Hf Hf O Hf O Hf O O Hf O O Dy Dy Gd Gd O O Dy O O Dy O Dy O O O O O O Dy", "tags": "00010110010111000001011011011100011010101001101101001010110000110101000111112111221121212222221222112111212122122211121211122221211211212212211211111111111111111111", "positions_angstrom": [[5.747, 2.725, 7.753], [1.735, 3.892, 5.784], [0.318, 4.396, 7.931], [6.439, 2.899, 9.207], [6.294, 5.914, 7.613], [4.245, 3.02, 16.227], [1.53, 3.465, 10.248], [0.259, 4.372, 6.303], [9.318, 0.576, 5.522], [6.37, 7.527, 12.511], [5.131, 6.697, 5.517], [10.317, 8.278, 11.764], [0.775, 4.71, 9.457], [1.369, 2.037, 12.697], [8.843, 1.992, 6.183], [10.344, 5.91, 5.9], [7.461, 5.685, 8.715], [9.013, 8.357, 6.162], [1.593, 8.544, 7.886], [4.159, 0.173, 11.432], [6.5, 4.325, 5.562], [3.614, 9.804, 12.731], [10.399, 9.63, 12.647], [5.953, 2.95, 6.164], [1.529, 7.767, 9.329], [2.882, 1.066, 10.872], [3.918, 0.04, 8.749], [9.96, 5.017, 10.37], [9.363, 4.486, 11.77], [4.118, 8.96, 9.178], [9.634, 3.344, 5.693], [9.035, 6.769, 6.364], [1.346, 0.962, 8.555], [2.234, 2.507, 11.422], [6.024, 3.61, 12.881], [6.416, 5.857, 5.984], [0.324, 8.357, 10.219], [2.049, 9.017, 6.404], [7.229, 1.62, 9.812], [10.226, 0.905, 8.586], [7.142, 6.519, 10.077], [4.352, 7.884, 7.856], [3.193, 3.701, 6.512], [1.554, 6.142, 9.312], [7.544, 6.918, 11.59], [0.735, 9.336, 5.546], [2.925, 8.24, 10.006], [4.964, 9.48, 10.546], [9.304, 1.963, 7.752], [5.037, 2.97, 11.835], [8.743, 6.346, 7.937], [9.842, 10.011, 7.859], [10.315, 4.33, 13.035], [4.4, 3.028, 5.599], [8.613, 3.078, 11.548], [3.531, 5.275, 6.993], [5.319, 3.345, 10.266], [3.476, 3.381, 12.012], [7.236, 1.981, 5.848], [2.794, 10.474, 6.511], [9.833, 9.723, 6.259], [7.792, 6.409, 5.409], [8.41, 1.558, 10.948], [7.992, 0.819, 12.314], [3.943, 6.858, 6.619], [9.731, 1.025, 10.14], [7.516, 4.09, 9.032], [8.641, 8.135, 11.666], [2.828, 7.73, 5.806], [3.059, 2.506, 7.634], [2.815, 0.906, 7.864], [5.185, 1.31, 11.959], [10.458, 2.634, 17.675], [5.606, 2.344, 15.603], [2.691, 3.009, 19.853], [9.076, 3.275, 15.449], [0.514, 5.716, 23.161], [2.76, 5.715, 18.986], [8.985, 4.107, 17.383], [0.234, 1.414, 19.356], [2.265, 8.381, 22.056], [7.513, 5.717, 23.161], [0.286, 0.066, 17.704], [7.903, 0.676, 15.126], [7.515, 6.97, 21.577], [4.019, 10.39, 17.779], [9.263, 8.38, 22.059], [5.553, 2.932, 19.981], [7.512, 4.246, 21.773], [5.76, 3.13, 22.063], [0.513, 9.496, 21.773], [9.262, 4.569, 23.588], [7.515, 0.465, 23.167], [7.511, 1.719, 21.585], [8.894, 5.871, 16.29], [0.514, 0.464, 23.167], [5.768, 9.818, 23.588], [2.263, 4.567, 23.59], [4.116, 4.219, 18.98], [2.179, 9.516, 15.634], [7.516, 9.498, 21.77], [5.819, 8.423, 19.963], [7.625, 9.411, 19.282], [6.224, 0.522, 19.059], [5.758, 1.762, 23.539], [0.206, 1.103, 15.011], [2.262, 7.01, 23.528], [7.452, 2.219, 19.421], [5.763, 7.012, 23.53], [4.012, 5.717, 23.159], [7.511, 6.12, 19.505], [4.01, 4.244, 21.77], [9.261, 9.816, 23.591], [9.265, 1.76, 23.539], [9.436, 1.047, 16.525], [8.153, 9.734, 17.305], [4.86, 8.361, 13.558], [2.261, 1.757, 23.541], [9.134, 7.772, 16.97], [5.761, 4.571, 23.585], [2.15, 9.502, 17.561], [5.412, 5.764, 19.466], [3.528, 7.837, 17.536], [2.261, 3.127, 22.066], [0.513, 6.969, 21.575], [4.014, 6.97, 21.575], [2.266, 9.815, 23.586], [5.988, 9.379, 14.751], [9.266, 7.01, 23.533], [9.109, 8.166, 19.957], [9.436, 5.646, 18.832], [0.513, 1.717, 21.584], [2.336, 8.251, 19.93], [3.919, 7.013, 14.447], [9.261, 3.129, 22.064], [4.096, 7.388, 19.374], [4.01, 1.718, 21.583], [5.766, 8.381, 22.056], [8.907, 0.511, 19.597], [4.016, 0.464, 23.166], [4.018, 9.497, 21.772], [9.306, 2.968, 19.993], [3.957, 1.184, 19.38], [0.513, 4.244, 21.773], [2.94, 2.726, 15.374], [2.91, 6.272, 16.132], [7.424, 2.546, 14.1], [10.013, 6.156, 14.305], [8.139, 9.578, 13.661], [1.137, 5.29, 15.392], [7.402, 7.49, 18.117], [0.919, 3.173, 14.64], [2.092, 0.476, 19.399], [9.213, 8.212, 15.037], [0.758, 6.679, 19.413], [0.591, 7.8, 17.525], [6.096, 0.341, 16.612], [7.362, 4.273, 18.588], [7.86, 2.08, 17.459], [4.24, 2.437, 17.803], [0.441, 7.077, 12.581], [4.24, 4.591, 16.812], [8.275, 5.629, 12.307], [1.549, 10.45, 13.798]]}, "structure_after_r2SCAN": {"cell_angstrom": [10.5, 10.5, 29.0], "elements": "O O O Si O Si O Si O O O Si Si O Si O Si O O Si O O O Si Si O O O Si Si O Si O Si O Si O Si O Si O O Si O Si O O O O Si O O O O O O O O O O Si O Si O Si O O O O O Si O O O O O Hf O Hf Hf Hf Hf O O O O Hf O O Hf O O Hf O O Hf O O Hf O O O Hf O O O O Hf O Hf Hf O O O Hf O Hf O Hf O Hf O O Hf O O O O O O O O O O Hf Hf O Hf O Hf O O Hf O O Dy Dy Gd Gd O O Dy O O Dy O Dy O O O O O O Dy", "tags": "00010110010111000001011011011100011010101001101101001010110000110101000111112111221121212222221222112111212122122211121211122221211211212212211211111111111111111111", "positions_angstrom": [[5.747, 2.725, 7.753], [1.735, 3.892, 5.784], [0.318, 4.396, 7.931], [6.424, 2.912, 9.205], [6.294, 5.914, 7.613], [4.153, 2.77, 15.907], [1.528, 3.472, 10.2], [0.259, 4.372, 6.303], [9.318, 0.576, 5.522], [6.434, 7.512, 12.478], [5.131, 6.697, 5.517], [10.346, 8.232, 11.706], [0.771, 4.715, 9.443], [1.327, 1.953, 12.572], [8.843, 1.992, 6.183], [10.344, 5.91, 5.9], [7.461, 5.685, 8.715], [9.013, 8.357, 6.162], [1.593, 8.544, 7.886], [4.183, 0.232, 11.393], [6.5, 4.325, 5.562], [3.59, 9.83, 12.636], [10.349, 9.597, 12.551], [5.953, 2.95, 6.164], [1.557, 7.759, 9.319], [2.951, 1.137, 10.777], [3.918, 0.04, 8.749], [9.901, 4.972, 10.284], [9.365, 4.403, 11.693], [4.14, 8.963, 9.173], [9.634, 3.344, 5.693], [9.035, 6.769, 6.364], [1.346, 0.962, 8.555], [2.223, 2.519, 11.371], [5.989, 3.704, 12.84], [6.416, 5.857, 5.984], [0.346, 8.37, 10.166], [2.049, 9.017, 6.404], [7.203, 1.606, 9.756], [10.226, 0.905, 8.586], [7.088, 6.482, 10.068], [4.352, 7.884, 7.856], [3.193, 3.701, 6.512], [1.558, 6.138, 9.311], [7.567, 6.835, 11.561], [0.735, 9.336, 5.546], [2.958, 8.224, 10.0], [5.001, 9.505, 10.532], [9.304, 1.963, 7.752], [4.991, 3.041, 11.823], [8.743, 6.346, 7.937], [9.842, 10.011, 7.859], [10.45, 4.275, 12.837], [4.4, 3.028, 5.599], [8.569, 3.007, 11.543], [3.531, 5.275, 6.993], [5.293, 3.369, 10.245], [3.426, 3.424, 12.001], [7.236, 1.981, 5.848], [2.794, 10.474, 6.511], [9.833, 9.723, 6.259], [7.792, 6.409, 5.409], [8.374, 1.501, 10.895], [7.912, 0.717, 12.204], [3.943, 6.858, 6.619], [9.724, 1.014, 10.125], [7.516, 4.09, 9.032], [8.692, 8.006, 11.557], [2.828, 7.73, 5.806], [3.059, 2.506, 7.634], [2.815, 0.906, 7.864], [5.179, 1.376, 11.97], [10.416, 2.429, 17.3], [5.506, 2.105, 15.282], [2.652, 2.86, 19.503], [8.976, 3.362, 15.101], [0.486, 5.567, 22.774], [2.776, 5.536, 18.633], [8.953, 3.952, 17.079], [0.205, 1.255, 19.018], [2.236, 8.232, 21.669], [7.484, 5.568, 22.774], [0.221, -0.183, 17.468], [7.797, 0.533, 14.936], [7.486, 6.82, 21.19], [4.005, 10.12, 17.598], [9.235, 8.231, 21.672], [5.52, 2.787, 19.619], [7.483, 4.096, 21.386], [5.732, 2.98, 21.676], [0.484, 9.346, 21.386], [9.233, 4.42, 23.201], [7.486, 0.316, 22.78], [7.483, 1.57, 21.198], [8.842, 5.796, 16.133], [0.485, 0.315, 22.78], [5.739, 9.668, 23.202], [2.235, 4.418, 23.204], [4.096, 4.022, 18.626], [2.134, 9.404, 15.461], [7.487, 9.349, 21.383], [5.754, 8.286, 19.618], [7.554, 9.267, 18.998], [6.192, 0.391, 18.758], [5.73, 1.612, 23.152], [0.032, 0.965, 14.8], [2.233, 6.86, 23.142], [7.418, 2.072, 19.066], [5.734, 6.863, 23.144], [3.983, 5.568, 22.772], [7.45, 5.907, 19.179], [3.981, 4.095, 21.384], [9.233, 9.667, 23.204], [9.236, 1.61, 23.152], [9.335, 0.763, 16.331], [8.07, 9.567, 17.042], [4.772, 8.279, 13.335], [2.232, 1.608, 23.155], [9.118, 7.656, 16.822], [5.732, 4.422, 23.198], [2.097, 9.287, 17.383], [5.372, 5.585, 19.112], [3.518, 7.642, 17.197], [2.232, 2.978, 21.679], [0.484, 6.819, 21.189], [3.985, 6.82, 21.189], [2.237, 9.666, 23.199], [5.852, 9.228, 14.602], [9.237, 6.861, 23.146], [9.109, 8.1, 19.579], [9.381, 5.473, 18.599], [0.484, 1.568, 21.197], [2.312, 8.082, 19.546], [3.82, 6.894, 14.123], [9.233, 2.98, 21.678], [4.087, 7.211, 19.015], [3.982, 1.569, 21.197], [5.737, 8.232, 21.67], [8.848, 0.406, 19.208], [3.987, 0.315, 22.78], [3.989, 9.348, 21.386], [9.277, 2.835, 19.608], [3.933, 0.99, 19.074], [0.485, 4.095, 21.387], [2.826, 2.416, 15.113], [2.925, 6.077, 15.843], [7.361, 2.432, 13.916], [10.003, 6.031, 14.196], [8.05, 9.407, 13.511], [1.099, 5.087, 15.317], [7.344, 7.33, 17.866], [0.8, 3.016, 14.51], [2.052, 0.329, 19.066], [9.216, 8.129, 14.91], [0.782, 6.398, 19.073], [0.608, 7.59, 17.267], [5.988, 0.159, 16.343], [7.302, 4.112, 18.223], [7.84, 1.961, 17.116], [4.189, 2.2, 17.481], [0.526, 7.058, 12.514], [4.188, 4.348, 16.459], [8.289, 5.54, 12.269], [1.514, 10.388, 13.687]]}, "notes_on_the_results": {"known_limit": "Where our DFT code holds a lanthanide's 4f shell in the core, it uses pslibrary's PAW files with an added f projector. That projector was set by agreement with VASP, so a repeat in VASP isn't wholly independent. "}, "run_times": ["melt and quench of 2 cells with the learned potential PET-MAD, 64 runs (164 atoms): 3,601 to 6,739 s each on 4 vCPUs (AMD EPYC).", "r²SCAN relaxation in VASP, 128 runs (164 atoms): 1,107 to 6,938 s each on 16 vCPUs (AMD EPYC, Intel Xeon).", "HSE06 single point in VASP, 4 runs (164 atoms): 1,391 to 2,169 s each on 16 vCPUs (AMD EPYC, Intel Xeon)."]}